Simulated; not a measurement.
{"formula": "InAs", "space_group": "F-43m", "property": "point defect", "of": {"defect": "interstitial Co"}, "method": {"name": "HSE06 supercell at one k-point, with the atoms relaxed from where r²SCAN+rVV10 left them after a search in PBEsol, and corrected for its size, with r²SCAN+rVV10's changes of energy in a larger supercell of 128 atoms", "program": "VASP 6.6.1, with our DFT code for the band gap and the permittivities, our DFT code for the step to the valence-band top, and pydefect 0.10.1 for the correction", "known_error": "Twelve levels of V to Ni in five semiconductors, none an oxide or halide, lay 0.2 eV too near the valence band on average and up to 0.75; those tests had no larger supercell and no relaxation in the hybrid. This method failed a later check on impurities in Ge, which was that check's only host with a gap under 1 eV. It missed 9 of 19 measured levels, and we allowed at most a fifth. With each missed one put at a band edge, it was off by 31% of the gap on average, and a guess of mid-gap by 24%. That leaves out 11 more, which it hadn't settled or hadn't been run for. Any check of this hybrid's levels against measurement, here or in the notes, used r²SCAN's step from the supercell's highest filled level to the valence-band top. None was repeated with the hybrid's own step, which is used here. That step is calculated in our DFT code, and is taken to be the same in VASP."}, "notes": ["Charges from +3 to −1 were calculated, in a supercell of 54 atoms whose images lie 12.9 Å apart. There, at one mean-value k-point, away from Γ, VASP relaxed 31 defect structures with PBEsol, and then, with r²SCAN+rVV10, the best at each charge that the defect held. A relaxation stops, often at its first step in the second functional, once it is predicted to gain under 4 meV more in the first or 8 meV in the second, and that gain is counted. One that runs out of steps may have up to 50 meV left. The size correction (after Kumagai and Oba) uses a static permittivity of 14.9, from our DFT code's perturbation theory with r²SCAN. That functional gives this crystal a direct gap of only 0.15 eV, so the permittivity is a rough one, from a coarse k-mesh that avoids the points of high symmetry.", "Only its likeliest places were calculated, so a lower one may have been missed. Only the nearest neighbours are listed, so longer bonds may be left out."], "caution": "Some of these results are doubtful; see the notes after them.", "structure": {"cell": {"a": 6.082}, "sites": [["In", "4a", 0, 0, 0], ["As", "4c", 0.25, 0.25, 0.25]], "relaxed_in": "r²SCAN+rVV10", "starting_structure": "a measured one from the Crystallography Open Database"}, "values": {"host_band_gap_eV": 0.43, "stable_charges": [2, 1, 0], "further_charges_may_be_stable": true, "transition_levels": [{"charges": "+2/+1", "above_valence_band_eV": 0.11, "below_conduction_band_eV": 0.31}, {"charges": "+1/0", "above_valence_band_eV": null, "below_conduction_band_eV": null}]}, "ground_state": {"method": "r²SCAN+rVV10", "program": "our DFT code", "energy_above_hull_meV_per_atom": 0, "magnetic_order": "none"}, "notes_on_the_results": {"notes": ["VASP then relaxed the perfect cell and six of the defect's structures in HSE06, on the same lattice but without dispersion forces. The perfect cell's atoms hardly moved. The valence-band top is the perfect cell's highest level, moved by HSE06's own step from its k-point to the true top, and the gap of 0.4 eV is HSE06's by our DFT code. The step from the perfect cell's highest filled level to the valence-band top is 0.16 eV, by two HSE06 runs in our DFT code on r²SCAN+rVV10's structures: the perfect supercell at its one k-point, and the crystal's own cell on a k-mesh. Having only one k-point shifts that level, usually downwards through the exact exchange, and counting the step from it cancels that error.", "With r²SCAN+rVV10, VASP also relaxed the states that are stable or nearly so in a larger supercell, of 128 atoms whose images lie 17.2 Å apart, and corrected them likewise. That changed their energies by −0.06 eV at +2 and +0.02 eV at +1. HSE06 wasn't run in that cell, and its energies at those charges are given the same changes.", "As the Fermi level rises through the gap, the defect's charge goes from +2 to +1, then 0. (+2/+1) lies 0.11 eV above the valence-band top and 0.31 eV below the conduction-band bottom. (+1/0) isn't settled: at a charge of 0, a further electron may well be held like the one before it, but this method can't show by how much. It isn't known whether the defect can turn negative.", "Counting from the valence-band top, the study from r²SCAN+rVV10's energies, in the same gap, has (+2/+1) at 0.04 eV; (+1/0) not settled.", "At a charge of +2, with three unpaired electrons and 90% of the atoms' spin on one Co, it has 4 As at 2.55 to 2.64 Å and 1 In at 3.08 Å. At a charge of +1, with two unpaired electrons and 97% of the atoms' spin on one Co, it has 3 As at 2.45 to 2.54 Å and 3 In at 2.79 Å.", "In HSE06 some of the charge is in a band at a charge of +3, so that state is left out.", "The defect's own relaxation in HSE06 gained 0.02 eV at +2, 0.03 eV at +1, 0.07 eV at 0 and 0.05 eV at −1.", "Where Co has a partly filled d or f shell, its levels are less sure, since its starting structures and spins come from semilocal functionals, and a hybrid too can misplace such a shell. That near the valence-band top, and at so high a charge, (+2/+1) may not lie in the gap at all, given the error of the correction for the cell's size.", "These further numbers aren't settled. By HSE06's own states, at +3, +2, +1, 0 and −1, (+1/0) lies 1.22 eV inside the conduction band.", "The functionals r²SCAN+rVV10 and HSE06 agree that this defect can turn positive (a donor level), and that it is stable at a charge of +2, +1 and 0. A level counts here however deep it is, and needn't dope the crystal. Further charges may be stable in each. The one level that can be compared is (+2/+1): r²SCAN+rVV10 and HSE06 put it 9% and 26% of the way up their gaps, and differ by 17% of the gap. Levels that aren't settled in r²SCAN+rVV10 or HSE06 are left out of this comparison, and the functionals may differ more on those. These results aren't independent: the hybrid starts from r²SCAN+rVV10's structures and spins and tries no other charge, and r²SCAN+rVV10 takes HSE06's band edges. The defect wasn't calculated in DD-RSH-CAM.", "The remaining notes are on the crystal's structure and ground state.", "In r²SCAN+rVV10, a gap as narrow as this crystal's is often half the real one, or less."]}, "run_times": {"this_property": ["Our DFT code, r²SCAN single point, 2 runs (2 atoms): 2 s (6×6×6 k-mesh) and 6 s (9×9×9 k-mesh) on 4 vCPUs (AMD EPYC 9R45).", "Our DFT code, r²SCAN single point with band energies, 4 runs (2 atoms, 7×7×7 k-mesh): from 3 s (bands at 2 k-points) to 5 s (bands at 4 k-points) on 4 vCPUs, summing to 16 s.", "Our DFT code, HSE06 single point with band energies, 2 runs (2 atoms, 7×7×7 k-mesh): 5 s (bands at 1 k-point) and 17 s (bands at 2 k-points) on 16 vCPUs (AMD EPYC).", "Our DFT code, r²SCAN DFPT permittivity and Born charges with their ground state (2 atoms, 5×5×5 k-mesh): 16 s on 4 vCPUs (Intel Xeon Platinum 8488C).", "Our DFT code, r²SCAN DFPT Γ-point phonons with their ground state (2 atoms, 5×5×5 k-mesh): 31 s on 4 vCPUs (Intel Xeon Platinum 8259CL).", "pydefect, finite-size charge corrections, 42 runs: 2 to 4 s each on 4 vCPUs, summing to 2.1 min.", "Our DFT code, HSE06 single point of the perfect supercell for the step to the valence-band top (54 atoms, 1 k-point): 45 s on 16 vCPUs (Intel Xeon).", "Our DFT code, HSE06 single point with band edges for the step to the valence-band top (2 atoms, 392 k-points): 26 s on 16 vCPUs (Intel Xeon).", "Its runs, timed or not, include those on the perfect crystal, and the semilocal search for the defect's structures."]}}